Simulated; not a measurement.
{"material": "amorphous Hf₀.₆Y₀.₄O₁.₈ on SiGe₃", "family": "amorphous insulators on silicon, germanium and other cubic channels", "design": {"channel": "SiGe3", "host": "Hf", "guest": "Y", "share": 0.4, "nitrogen": 0}, "what": "one periodic stack of amorphous Hf₀.₆Y₀.₄O₁.₈ and SiGe₃(001), with two interfaces", "formula": "Hf24Y16Ge64O88Si24", "method": "A stack is periodic, with two abrupt interfaces on SiGe₃(001), and has no native oxide, interlayer, hydrogen or fixed charge. The insulator has just enough extra anions to take the electrons of the faces' cut bonds. The channel is an unstrained, ordered cell of eight atoms, and not a random alloy. The insulator was melted and quenched between the faces by the learned potential PET-MAD, with every mass set to 25 u, under restraints that keep the channel whole, its back bonds free of anions, the anions apart and the film unpolarised. Then r²SCAN relaxed it for up to about eight steps at one k-point, with the channel's inner planes held, and lined up the two sides by the potentials at their atoms. The insulator's edges are medians over 6 cells of the glass alone, which PET-MAD quenched and r²SCAN relaxed. They are from PBE0 with 1/ε∞ of exact exchange, in one snapshot of PET-MAD's zero-point and 300 K vibrations. The channel's edges are HSE06's at r²SCAN's lattice, with the valence edge raised as spin–orbit coupling raises r²SCAN's. The code is our DFT code, but for the channel's lattice and spin–orbit shift and the glass's ε∞, which are VASP's.", "check_against_measurements": {"summary": "This method failed its check, against internal photoemission from one group on 12 channels and photoemission from seven groups on silicon. Between channels, a change in the insulator's conduction edge over the channel's valence edge was 0.68 eV off (root mean square), where 0.5 was allowed and predicting no change gives 0.70. A change of insulator was 0.69 eV off for electrons, against 0.64, and 0.87 for holes, against 0.92. Without silica, both were about twice as far off as predicting no change. Against internal photoemission, the conduction edges of insulators other than silica lay 0.5 eV too low on silicon, on average, and 0.5 eV too high on germanium. Barriers for holes were 0.7 eV too high on average, and Al₂O₃'s and HfO₂'s on silicon 0.9 to 2.3 eV too high. Nine of the alloy channels weren't compared, SiGe among them. The channel's gap, which the barrier for electrons subtracts, is unchecked, as are the density, the permittivity and the bonds.", "properties": {}}, "caveats": ["The potential feels no long-range field, and it sets where the ions near the interface end up, and so the interface's dipole. Melting eight pairs again in r²SCAN moved their mean barriers by up to 0.7 eV, and the standard errors leave that out.", "A stack has a gap if r²SCAN gives it over 0.3 eV at its one k-point. The others are averaged in, and the mean is unsound if they are the majority.", "By our own rule, a cell is partly crystallised if its cations' strongest Bragg peak is over half a perfect crystal's. Glassy ones have 0.15 to 0.4 of it, and some lie between.", "The hybrid's gaps of these glasses can miss those of real films by about 2 eV either way. Silica's is 9.9 eV against a measured 8.9 (Afanas'ev and Stesmans, 2000)."], "this_stack": {"electron_barrier_ev": 2.427, "hole_barrier_ev": 2.98, "r2scan_gap_at_one_k_point_ev": 1.171}, "mean_of_all_stacks": {"electron_barrier_ev": 2.504, "hole_barrier_ev": 2.902, "percent_with_a_gap": 90.0}, "partly_crystallised": false, "strongest_bragg_peak_of_the_cations": 0.246, "mean_atom_of_the_channel_faces": {"bonds_to_insulator_anions": 2.062, "bonds_to_insulator_cations": 0.0, "bonds_along_the_face": 0.0, "share_with_under_four_bonds": 0.0}, "largest_force_left_ev_angstrom": 0.062, "quench_ps": 13.8, "structure_from_learned_potential": {"lattice_angstrom": [[11.229, 0.0, 0.0], [0.0, 11.229, 0.0], [0.0, 0.0, 30.31]], "sites_fractional": [["Ge", 0.0303, 0.0086, 0.4678], ["Ge", 0.2309, 0.2394, 0.4662], ["Ge", 0.9822, 0.4796, 0.4588], ["Ge", 0.2772, 0.7685, 0.4618], ["Ge", 0.4857, 0.9815, 0.4637], ["Ge", 0.777, 0.2689, 0.4666], ["Ge", 0.5248, 0.5174, 0.4607], ["Ge", 0.7281, 0.7322, 0.4647], ["Ge", 0.3721, 0.1239, 0.4192], ["Ge", 0.3784, 0.621, 0.4154], ["Ge", 0.8791, 0.1165, 0.4213], ["Ge", 0.866, 0.6217, 0.4164], ["Si", 0.1249, 0.3718, 0.4156], ["Si", 0.1337, 0.8778, 0.417], ["Si", 0.6365, 0.3765, 0.4175], ["Si", 0.6258, 0.8744, 0.417], ["Si", 0.2502, 0.0016, 0.371], ["Si", 0.2482, 0.4979, 0.3717], ["Si", 0.7498, 0.9991, 0.3732], ["Si", 0.7489, 0.4984, 0.3697], ["Ge", 0.9992, 0.2457, 0.3717], ["Ge", 0.0014, 0.7509, 0.3734], ["Ge", 0.5029, 0.2513, 0.3737], ["Ge", 0.5017, 0.7523, 0.3705], ["Ge", 0.1264, 0.1236, 0.3242], ["Ge", 0.3736, 0.3764, 0.3242], ["Ge", 0.1264, 0.6236, 0.3242], ["Ge", 0.3736, 0.8764, 0.3242], ["Ge", 0.6264, 0.1236, 0.3242], ["Ge", 0.8736, 0.3764, 0.3242], ["Ge", 0.6264, 0.6236, 0.3242], ["Ge", 0.8736, 0.8764, 0.3242], ["Ge", 0.0014, 0.9986, 0.2768], ["Ge", 0.2486, 0.2514, 0.2768], ["Ge", 0.0014, 0.4986, 0.2768], ["Ge", 0.2486, 0.7514, 0.2768], ["Ge", 0.5014, 0.9986, 0.2768], ["Ge", 0.7486, 0.2514, 0.2768], ["Ge", 0.5014, 0.4986, 0.2768], ["Ge", 0.7486, 0.7514, 0.2768], ["Ge", 0.3736, 0.1236, 0.2305], ["Ge", 0.3736, 0.6236, 0.2305], ["Ge", 0.8736, 0.1236, 0.2305], ["Ge", 0.8736, 0.6236, 0.2305], ["Si", 0.1264, 0.3764, 0.2305], ["Si", 0.1264, 0.8764, 0.2305], ["Si", 0.6264, 0.3764, 0.2305], ["Si", 0.6264, 0.8764, 0.2305], ["Si", 0.2486, 0.9986, 0.1852], ["Si", 0.2486, 0.4986, 0.1852], ["Si", 0.7486, 0.9986, 0.1852], ["Si", 0.7486, 0.4986, 0.1852], ["Ge", 0.0014, 0.2514, 0.1852], ["Ge", 0.0014, 0.7514, 0.1852], ["Ge", 0.5014, 0.2514, 0.1852], ["Ge", 0.5014, 0.7514, 0.1852], ["Ge", 0.1264, 0.1236, 0.1389], ["Ge", 0.3736, 0.3764, 0.1389], ["Ge", 0.1264, 0.6236, 0.1389], ["Ge", 0.3736, 0.8764, 0.1389], ["Ge", 0.6264, 0.1236, 0.1389], ["Ge", 0.8736, 0.3764, 0.1389], ["Ge", 0.6264, 0.6236, 0.1389], ["Ge", 0.8736, 0.8764, 0.1389], ["Ge", 0.0014, 0.0004, 0.0913], ["Ge", 0.2421, 0.2588, 0.0929], ["Ge", 0.9972, 0.5023, 0.0882], ["Ge", 0.2502, 0.7511, 0.0891], ["Ge", 0.501, 0.0001, 0.093], ["Ge", 0.7458, 0.254, 0.0887], ["Ge", 0.4922, 0.5075, 0.0914], ["Ge", 0.7539, 0.7462, 0.0937], ["Ge", 0.3687, 0.1278, 0.0515], ["Ge", 0.3525, 0.6086, 0.04], ["Ge", 0.8673, 0.1151, 0.0441], ["Ge", 0.8641, 0.6246, 0.0409], ["Si", 0.1214, 0.377, 0.0425], ["Si", 0.1308, 0.8859, 0.0436], ["Si", 0.6171, 0.3871, 0.0449], ["Si", 0.6312, 0.873, 0.0521], ["Si", 0.2381, 0.0339, 0.001], ["Si", 0.2321, 0.437, 0.9798], ["Si", 0.7577, 0.9688, 0.0027], ["Si", 0.702, 0.5325, 0.9976], ["Ge", 0.01, 0.2273, 0.9993], ["Ge", 0.9806, 0.7794, 0.0009], ["Ge", 0.4772, 0.2628, 0.0022], ["Ge", 0.5081, 0.7467, 0.0086], ["O", 0.2594, 0.9991, 0.5542], ["O", 0.6397, 0.9967, 0.5958], ["O", 0.2429, 0.8471, 0.9044], ["Y", 0.5125, 0.2203, 0.8427], ["O", 0.4831, 0.6245, 0.7974], ["O", 0.0128, 0.1534, 0.5647], ["O", 0.3423, 0.631, 0.8835], ["O", 0.4565, 0.4509, 0.5049], ["O", 0.7232, 0.2343, 0.6037], ["O", 0.7426, 0.3894, 0.7872], ["O", 0.3818, 0.0838, 0.8804], ["O", 0.4891, 0.1894, 0.9489], ["Hf", 0.033, 0.0831, 0.8367], ["O", 0.5436, 0.0586, 0.5083], ["O", 0.711, 0.2925, 0.8713], ["O", 0.6196, 0.627, 0.4851], ["O", 0.2485, 0.7095, 0.7279], ["O", 0.2124, 0.5691, 0.9612], ["Hf", 0.4188, 0.2507, 0.6444], ["O", 0.5173, 0.3952, 0.8111], ["O", 0.3669, 0.3242, 0.8786], ["Hf", 0.1873, 0.1568, 0.5681], ["O", 0.9811, 0.4917, 0.6921], ["O", 0.4823, 0.8819, 0.8706], ["O", 0.849, 0.8406, 0.8221], ["O", 0.3304, 0.8359, 0.6351], ["O", 0.9061, 0.0789, 0.7889], ["Hf", 0.1852, 0.6832, 0.9097], ["Y", 0.4643, 0.7613, 0.7467], ["Y", 0.7945, 0.1466, 0.9127], ["O", 0.1319, 0.1239, 0.4861], ["O", 0.7264, 0.4179, 0.6809], ["O", 0.8042, 0.5795, 0.8377], ["O", 0.205, 0.4964, 0.6725], ["Y", 0.8914, 0.3025, 0.5706], ["Hf", 0.5083, 0.0058, 0.9283], ["O", 0.3572, 0.3553, 0.9779], ["Hf", 0.6096, 0.1437, 0.5605], ["O", 0.0557, 0.5595, 0.4983], ["O", 0.8693, 0.8761, 0.6072], ["Hf", 0.7554, 0.4566, 0.8897], ["O", 0.1348, 0.4621, 0.8545], ["O", 0.7455, 0.4609, 0.9547], ["Y", 0.3648, 0.419, 0.5625], ["O", 0.7489, 0.5973, 0.75], ["Hf", 0.5983, 0.521, 0.6542], ["O", 0.4977, 0.6339, 0.6898], ["O", 0.9447, 0.2556, 0.9458], ["Y", 0.6854, 0.7748, 0.5766], ["O", 0.1325, 0.9576, 0.7267], ["Hf", 0.7552, 0.2222, 0.6676], ["O", 0.9291, 0.24, 0.8515], ["O", 0.1342, 0.9357, 0.8266], ["Y", 0.5309, 0.7078, 0.9021], ["Hf", 0.0511, 0.3337, 0.8908], ["O", 0.4483, 0.441, 0.6333], ["Y", 0.1043, 0.617, 0.5608], ["O", 0.3958, 0.1703, 0.7863], ["Hf", 0.5104, 0.9188, 0.6366], ["O", 0.7385, 0.222, 0.5204], ["O", 0.4937, 0.8377, 0.9592], ["Hf", 0.3082, 0.9302, 0.8542], ["O", 0.4162, 0.0729, 0.6306], ["O", 0.0528, 0.7003, 0.8658], ["O", 0.89, 0.3715, 0.4897], ["Hf", 0.6308, 0.5298, 0.8045], ["O", 0.6259, 0.0708, 0.8831], ["O", 0.6677, 0.0524, 0.6861], ["Y", 0.6706, 0.9235, 0.8354], ["Hf", 0.3089, 0.8343, 0.5638], ["O", 0.0292, 0.7452, 0.9475], ["Hf", 0.0182, 0.9453, 0.5829], ["O", 0.1709, 0.3491, 0.9411], ["O", 0.2413, 0.2808, 0.615], ["O", 0.4778, 0.2526, 0.5794], ["O", 0.1382, 0.132, 0.9844], ["O", 0.5639, 0.2514, 0.6828], ["Hf", 0.8445, 0.446, 0.7313], ["O", 0.6475, 0.8222, 0.7733], ["O", 0.6047, 0.542, 0.8738], ["Y", 0.1306, 0.5406, 0.7363], ["O", 0.2322, 0.7291, 0.5154], ["Hf", 0.8182, 0.7618, 0.7656], ["O", 0.6804, 0.0354, 0.9645], ["O", 0.4877, 0.8214, 0.5777], ["O", 0.3271, 0.8471, 0.7952], ["O", 0.3392, 0.176, 0.7012], ["O", 0.9107, 0.0129, 0.8851], ["Y", 0.3247, 0.6329, 0.6539], ["Hf", 0.2533, 0.2499, 0.7554], ["Y", 0.2618, 0.9954, 0.6721], ["O", 0.8591, 0.8809, 0.9801], ["O", 0.1191, 0.2654, 0.7057], ["O", 0.1286, 0.0415, 0.6241], ["O", 0.2535, 0.2846, 0.5227], ["Hf", 0.2997, 0.2142, 0.9208], ["O", 0.8697, 0.8571, 0.7159], ["Hf", 0.7893, 0.9305, 0.6648], ["O", 0.388, 0.8687, 0.4872], ["Y", 0.8971, 0.819, 0.8935], ["O", 0.0258, 0.6974, 0.7757], ["O", 0.6079, 0.6359, 0.9795], ["Y", 0.9995, 0.1174, 0.724], ["Y", 0.3511, 0.4844, 0.8338], ["O", 0.9814, 0.4604, 0.7784], ["O", 0.65, 0.1256, 0.7948], ["O", 0.7031, 0.8034, 0.8925], ["Hf", 0.1587, 0.8272, 0.7682], ["O", 0.1223, 0.8029, 0.5874], ["O", 0.9964, 0.94, 0.5177], ["Y", 0.52, 0.1061, 0.7313], ["O", 0.7768, 0.787, 0.5145], ["O", 0.8442, 0.2544, 0.7332], ["Hf", 0.0787, 0.377, 0.6505], ["O", 0.4477, 0.932, 0.7054], ["O", 0.6632, 0.5962, 0.6037], ["Hf", 0.9854, 0.5611, 0.8324], ["O", 0.0398, 0.4422, 0.5891], ["O", 0.2607, 0.4214, 0.7713], ["O", 0.8837, 0.0827, 0.6678], ["O", 0.6521, 0.8166, 0.6523], ["O", 0.3268, 0.0303, 0.9587], ["O", 0.1476, 0.1733, 0.8833], ["O", 0.2863, 0.5947, 0.5848], ["Hf", 0.7973, 0.2239, 0.7994], ["O", 0.1259, 0.167, 0.7876], ["O", 0.934, 0.4714, 0.8921], ["O", 0.9181, 0.2984, 0.6433]]}, "structure_after_r2scan": {"lattice_angstrom": [[11.229, 0.0, 0.0], [0.0, 11.229, 0.0], [0.0, 0.0, 30.31]], "sites_fractional": [["Ge", 0.0274, 0.0083, 0.4665], ["Ge", 0.2279, 0.2367, 0.4649], ["Ge", 0.9829, 0.4784, 0.4574], ["Ge", 0.2767, 0.7708, 0.4602], ["Ge", 0.4844, 0.9826, 0.4612], ["Ge", 0.7763, 0.2704, 0.465], ["Ge", 0.5232, 0.5173, 0.4594], ["Ge", 0.7273, 0.7325, 0.4642], ["Ge", 0.3704, 0.1245, 0.4182], ["Ge", 0.376, 0.6209, 0.4153], ["Ge", 0.8767, 0.1162, 0.4211], ["Ge", 0.8664, 0.622, 0.4166], ["Si", 0.1252, 0.3716, 0.415], ["Si", 0.1327, 0.8787, 0.4165], ["Si", 0.6359, 0.3777, 0.417], ["Si", 0.6264, 0.8746, 0.4169], ["Si", 0.2495, 0.0019, 0.37], ["Si", 0.2481, 0.4979, 0.3708], ["Si", 0.7491, 0.9985, 0.3722], ["Si", 0.7495, 0.4992, 0.3692], ["Ge", 0.9988, 0.2449, 0.3712], ["Ge", 0.0015, 0.7507, 0.3726], ["Ge", 0.503, 0.2516, 0.3728], ["Ge", 0.5015, 0.7518, 0.3702], ["Ge", 0.1264, 0.1236, 0.3242], ["Ge", 0.3736, 0.3764, 0.3242], ["Ge", 0.1264, 0.6236, 0.3242], ["Ge", 0.3736, 0.8764, 0.3242], ["Ge", 0.6264, 0.1236, 0.3242], ["Ge", 0.8736, 0.3764, 0.3242], ["Ge", 0.6264, 0.6236, 0.3242], ["Ge", 0.8736, 0.8764, 0.3242], ["Ge", 0.0014, 0.9986, 0.2768], ["Ge", 0.2486, 0.2514, 0.2768], ["Ge", 0.0014, 0.4986, 0.2768], ["Ge", 0.2486, 0.7514, 0.2768], ["Ge", 0.5014, 0.9986, 0.2768], ["Ge", 0.7486, 0.2514, 0.2768], ["Ge", 0.5014, 0.4986, 0.2768], ["Ge", 0.7486, 0.7514, 0.2768], ["Ge", 0.3736, 0.1236, 0.2305], ["Ge", 0.3736, 0.6236, 0.2305], ["Ge", 0.8736, 0.1236, 0.2305], ["Ge", 0.8736, 0.6236, 0.2305], ["Si", 0.1264, 0.3764, 0.2305], ["Si", 0.1264, 0.8764, 0.2305], ["Si", 0.6264, 0.3764, 0.2305], ["Si", 0.6264, 0.8764, 0.2305], ["Si", 0.2486, 0.9986, 0.1852], ["Si", 0.2486, 0.4986, 0.1852], ["Si", 0.7486, 0.9986, 0.1852], ["Si", 0.7486, 0.4986, 0.1852], ["Ge", 0.0014, 0.2514, 0.1852], ["Ge", 0.0014, 0.7514, 0.1852], ["Ge", 0.5014, 0.2514, 0.1852], ["Ge", 0.5014, 0.7514, 0.1852], ["Ge", 0.1264, 0.1236, 0.1389], ["Ge", 0.3736, 0.3764, 0.1389], ["Ge", 0.1264, 0.6236, 0.1389], ["Ge", 0.3736, 0.8764, 0.1389], ["Ge", 0.6264, 0.1236, 0.1389], ["Ge", 0.8736, 0.3764, 0.1389], ["Ge", 0.6264, 0.6236, 0.1389], ["Ge", 0.8736, 0.8764, 0.1389], ["Ge", 0.0025, 0.9985, 0.091], ["Ge", 0.2436, 0.2569, 0.0932], ["Ge", 0.9958, 0.5019, 0.088], ["Ge", 0.2511, 0.7486, 0.0889], ["Ge", 0.5021, 0.9986, 0.0935], ["Ge", 0.7472, 0.2531, 0.0884], ["Ge", 0.4968, 0.5047, 0.0901], ["Ge", 0.7553, 0.7429, 0.0928], ["Ge", 0.3688, 0.1244, 0.0512], ["Ge", 0.3539, 0.6049, 0.0394], ["Ge", 0.8665, 0.1122, 0.0438], ["Ge", 0.862, 0.6192, 0.0371], ["Si", 0.1214, 0.375, 0.0433], ["Si", 0.1297, 0.8813, 0.0423], ["Si", 0.6219, 0.3841, 0.041], ["Si", 0.6301, 0.8701, 0.0519], ["Si", 0.2359, 0.0328, 0.0011], ["Si", 0.2323, 0.4365, 0.9814], ["Si", 0.7568, 0.9649, 0.0028], ["Si", 0.7016, 0.5267, 0.9893], ["Ge", 0.0106, 0.226, 0.0002], ["Ge", 0.9789, 0.7759, 0.9989], ["Ge", 0.4758, 0.26, 0.0023], ["Ge", 0.508, 0.7429, 0.0084], ["O", 0.2578, 0.9977, 0.5522], ["O", 0.6276, 0.9957, 0.5908], ["O", 0.2451, 0.8448, 0.9054], ["Y", 0.5071, 0.2133, 0.8426], ["O", 0.4501, 0.6092, 0.7907], ["O", 0.0102, 0.1502, 0.5635], ["O", 0.3461, 0.6282, 0.8832], ["O", 0.4576, 0.4501, 0.5042], ["O", 0.7222, 0.2272, 0.6033], ["O", 0.7578, 0.4063, 0.8016], ["O", 0.3778, 0.082, 0.8806], ["O", 0.4888, 0.1866, 0.9491], ["Hf", 0.0285, 0.085, 0.8393], ["O", 0.5406, 0.0664, 0.5046], ["O", 0.7022, 0.2833, 0.8699], ["O", 0.6151, 0.6298, 0.4828], ["O", 0.2452, 0.7175, 0.7254], ["O", 0.2105, 0.566, 0.9606], ["Hf", 0.4124, 0.2512, 0.6437], ["O", 0.5121, 0.3838, 0.8045], ["O", 0.3691, 0.321, 0.8792], ["Hf", 0.1854, 0.1539, 0.5672], ["O", 0.9757, 0.4906, 0.6912], ["O", 0.4788, 0.8788, 0.8712], ["O", 0.8436, 0.8604, 0.8198], ["O", 0.326, 0.8359, 0.634], ["O", 0.9012, 0.0875, 0.7914], ["Hf", 0.188, 0.6805, 0.9094], ["Y", 0.4514, 0.7612, 0.7454], ["Y", 0.7923, 0.1453, 0.9143], ["O", 0.1276, 0.1239, 0.485], ["O", 0.7263, 0.4121, 0.6808], ["O", 0.8293, 0.6214, 0.8328], ["O", 0.1992, 0.5006, 0.6693], ["Y", 0.8892, 0.299, 0.57], ["Hf", 0.5062, 0.0024, 0.9292], ["O", 0.3564, 0.3524, 0.9774], ["Hf", 0.6059, 0.1454, 0.5581], ["O", 0.0561, 0.5558, 0.4977], ["O", 0.865, 0.8803, 0.6092], ["Hf", 0.754, 0.4555, 0.8746], ["O", 0.141, 0.4642, 0.858], ["O", 0.7336, 0.4723, 0.9414], ["Y", 0.3637, 0.4181, 0.561], ["O", 0.7351, 0.5846, 0.7465], ["Hf", 0.5973, 0.5176, 0.6549], ["O", 0.4953, 0.6315, 0.6895], ["O", 0.9437, 0.2589, 0.9471], ["Y", 0.6797, 0.7757, 0.5766], ["O", 0.1249, 0.9619, 0.7271], ["Hf", 0.7499, 0.2191, 0.6671], ["O", 0.9236, 0.2392, 0.8551], ["O", 0.1319, 0.9394, 0.827], ["Y", 0.5329, 0.7048, 0.9017], ["Hf", 0.0478, 0.3351, 0.8931], ["O", 0.4458, 0.4422, 0.6323], ["Y", 0.101, 0.6151, 0.5598], ["O", 0.388, 0.164, 0.7863], ["Hf", 0.5063, 0.9225, 0.6353], ["O", 0.737, 0.2254, 0.5192], ["O", 0.4918, 0.8346, 0.9589], ["Hf", 0.3055, 0.9286, 0.8548], ["O", 0.4069, 0.0742, 0.63], ["O", 0.0661, 0.7053, 0.8627], ["O", 0.8908, 0.37, 0.4876], ["Hf", 0.6036, 0.5286, 0.7945], ["O", 0.6221, 0.0673, 0.8834], ["O", 0.656, 0.0471, 0.6822], ["Y", 0.6627, 0.9222, 0.8354], ["Hf", 0.3048, 0.8321, 0.5626], ["O", 0.0256, 0.7408, 0.945], ["Hf", 0.0122, 0.9449, 0.5816], ["O", 0.1695, 0.3486, 0.9424], ["O", 0.2366, 0.2809, 0.6138], ["O", 0.4745, 0.2518, 0.5789], ["O", 0.1378, 0.1312, 0.9835], ["O", 0.5591, 0.2518, 0.6818], ["Hf", 0.8452, 0.444, 0.7323], ["O", 0.6352, 0.7921, 0.78], ["O", 0.6091, 0.5544, 0.8607], ["Y", 0.1311, 0.5434, 0.7339], ["O", 0.2292, 0.7298, 0.5133], ["Hf", 0.8109, 0.7455, 0.7727], ["O", 0.6787, 0.0309, 0.9644], ["O", 0.4828, 0.8182, 0.5769], ["O", 0.3234, 0.8474, 0.7952], ["O", 0.334, 0.1777, 0.7009], ["O", 0.9107, 0.0116, 0.8871], ["Y", 0.3256, 0.6326, 0.6513], ["Hf", 0.248, 0.249, 0.7558], ["Y", 0.2553, 0.9927, 0.6718], ["O", 0.8572, 0.8777, 0.9797], ["O", 0.1153, 0.2681, 0.7059], ["O", 0.1253, 0.0383, 0.6223], ["O", 0.2534, 0.2819, 0.5213], ["Hf", 0.2979, 0.2137, 0.922], ["O", 0.851, 0.8363, 0.7193], ["Hf", 0.7863, 0.9225, 0.6685], ["O", 0.3879, 0.8696, 0.4852], ["Y", 0.8951, 0.8122, 0.889], ["O", 0.031, 0.6969, 0.7752], ["O", 0.6035, 0.6328, 0.977], ["Y", 0.9945, 0.1239, 0.7274], ["Y", 0.3419, 0.4776, 0.8346], ["O", 0.9863, 0.4622, 0.7765], ["O", 0.6432, 0.1237, 0.7936], ["O", 0.7015, 0.8029, 0.8915], ["Hf", 0.1555, 0.8312, 0.7683], ["O", 0.117, 0.8021, 0.5852], ["O", 0.9905, 0.9395, 0.5162], ["Y", 0.5129, 0.1069, 0.7303], ["O", 0.7751, 0.7823, 0.5151], ["O", 0.8296, 0.26, 0.7372], ["Hf", 0.0739, 0.3759, 0.6498], ["O", 0.4415, 0.9326, 0.7049], ["O", 0.6604, 0.5954, 0.605], ["Hf", 0.9983, 0.565, 0.8303], ["O", 0.0331, 0.4397, 0.5884], ["O", 0.254, 0.4201, 0.7709], ["O", 0.8754, 0.0782, 0.6742], ["O", 0.6468, 0.8188, 0.6505], ["O", 0.3246, 0.0295, 0.9586], ["O", 0.145, 0.1785, 0.8831], ["O", 0.2847, 0.5961, 0.5823], ["Hf", 0.7885, 0.2249, 0.8033], ["O", 0.1196, 0.1702, 0.7885], ["O", 0.9282, 0.4702, 0.8849], ["O", 0.9164, 0.2904, 0.6437]]}, "definitions": "The barrier for holes is the channel's valence edge less the insulator's, and that for electrons is the insulator's conduction edge less the channel's. By our own rule, the glass's valence edge passes over one filled level for every 20 anions, which in oxides usually puts it 0.2 to 0.7 eV under the highest, and with nitrogen can put it further. Its conduction edge passes over up to as many empty levels that are spread over fewer than ten atoms.", "run_times": ["r²SCAN and HSE06 on the channel's crystal in our DFT code (8 atoms): 227 s on 16 vCPUs (AMD EPYC).", "melt, quench and vibrations of the glass with PET-MAD, 6 runs (98 atoms): 840 to 2,574 s each on 4 vCPUs (AMD EPYC, Intel Xeon).", "r²SCAN relaxation of the glass in our DFT code, 6 runs (98 atoms): 110 to 1,325 s each on 16 vCPUs (AMD EPYC, Intel Xeon).", "levels of the glass in our DFT code, once with HSE06 and twice with dielectric-dependent PBE0, 6 runs (98 atoms): 412 to 1,794 s each on 16 vCPUs (AMD EPYC, Intel Xeon).", "melt and quench of the insulator on the channel with PET-MAD, 10 runs (216 atoms): 558 to 993 s each on 16 vCPUs (AMD EPYC, Intel Xeon).", "r²SCAN relaxation of the stack in our DFT code, 10 runs (216 atoms): 238 to 813 s each on 16 vCPUs (AMD EPYC, Intel Xeon)."]}